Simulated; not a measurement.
{"formula": "Au3P11", "space_group": "Cm", "property": "band gap under pressure", "method": {"name": "r²SCAN, from cells of slightly less and more volume with the shape and atoms relaxed, at 0 K", "program": "dft", "known_error": "In our tests of r²SCAN on nine mostly stiff crystals without moments, the gap's dE/d ln V was on average 1.0 eV from the measured one and its dE/dP 7 meV per GPa, though a soft crystal's error per GPa can be many times that."}, "notes": ["The slopes leave out spin–orbit coupling, which can change them."], "caution": "The crystal's structure or ground state is in some doubt; see the notes after the results.", "structure": {"cell": {"a": 12.907, "b": 7.536, "c": 6.506, "beta": 118.89}, "sites": [["Au", "2a", 0, 0, 0], ["Au", "2a", 0.3034, 0, 0.8752], ["Au", "2a", 0.6005, 0, 0.7998], ["P", "2a", 0.0996, 0, 0.7559], ["P", "2a", 0.5121, 0, 0.0583], ["P", "2a", 0.7823, 0, 0.7498], ["P", "4b", 0.0161, 0.2347, 0.5353], ["P", "4b", 0.0747, 0.2513, 0.2644], ["P", "4b", 0.2642, 0.2688, 0.5254], ["P", "4b", 0.3336, 0.3492, 0.292]], "relaxed_in": "r²SCAN", "starting_structure": "a calculated one from the Open Quantum Materials Database"}, "values": {"gap_slope_with_pressure_meV_per_GPa": -48.9, "gap_slope_with_log_volume_eV": 3.27, "least_direct_gap_slope_with_log_volume_eV": 2.14, "hydrostatic_bulk_modulus_GPa": 66.8}, "ground_state": {"method": "r²SCAN", "program": "dft", "energy_above_hull_meV_per_atom": 20, "band_gap_eV": 0.68, "band_gap_with_spin_orbit_eV": 0.67, "magnetic_order": "none"}, "notes_on_the_results": {"notes": ["With 2% less and more volume (steps of 0.02 in ln V), and the shape and atoms relaxed, the pressure changes by +1.40 and −1.27 GPa, which is a bulk modulus of 66.8 GPa. Each 1% of volume changes a by 0.20%, b by 0.43% and c by 0.36%, and the angles too.", "The r²SCAN gap changes by −67 meV when squeezed and by +64 meV when stretched, so dE/d ln V is 3.27 eV and dE/dP is −48.9 meV per GPa.", "The least direct gap changes by −46 meV when squeezed and by +40 meV when stretched, so its dE/d ln V is 2.14 eV and its dE/dP is −32.0 meV per GPa.", "The remaining notes are on the crystal's structure and ground state.", "The crystal's relaxation moved far from the starting structure.", "At its size, the gap in r²SCAN is typically 20 to 40% too narrow, by our tests, and can be under half the real one."]}, "run_times": {"this_property": ["r²SCAN relaxation in a fixed cell, 7 runs (14 atoms, 150 k-points): from 18 s (3 steps) to 38 s (7 steps) on 16 vCPUs (AMD EPYC), summing to 3.4 min.", "r²SCAN single point with band energies, 3 runs (14 atoms, bands at 52 k-points): from 11 s (75 k-points) to 12 s (80 k-points) on 16 vCPUs (AMD EPYC), summing to 35 s.", "Together these used 63 vCPU-minutes."]}}